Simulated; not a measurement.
{"formula": "CuI", "space_group": "P6_3mc", "property": "Seebeck coefficient against doping and temperature", "of": {"carriers": "electrons"}, "method": {"name": "Boltzmann equation at a constant relaxation time, on r²SCAN's bands with spin–orbit coupling and without rVV10", "program": "The DFT code and BoltzTraP2 26.3.1", "known_error": "In our only tests with gaps over 1 eV in r²SCAN, on three oxides and TiCoSb, whose gaps reach 2.2 eV, it fell short of all 14 measured coefficients, typically by a third."}, "notes": ["BoltzTraP2 interpolated the bands from 74 k-points that symmetry leaves distinct, and misses further points near the edges by about 2 meV.", "Each mass is that of one parabolic band with as many electrons and the same conductivity or Seebeck coefficient.", "The values without an axis are for grains of all orientations side by side.", "While one sign of carrier conducts, the coefficient depends on how the relaxation time changes with energy, and not on its length. The second set of values has scattering in proportion to the density of states, which in doped crystals missed measurements by more, nearly always falling short, and sometimes had the wrong sign.", "The highest power factor is sought among the dopings of 10¹⁷ to 10²¹ per cm³ that give the coefficient the carriers' own sign, and leave the Fermi level within 0.5 eV of the gap.", "Doping only moves the Fermi level in the static crystal's bands, which is crude at 10²¹ per cm³. Phonon drag and polarons are left out, and whether the crystal can be so doped or so heated isn't calculated.", "The remaining notes are on the crystal's structure and ground state.", "r²SCAN binds monovalent Cu in halides too weakly against divalent Cu and the metal, by 0.3 to 0.5 eV for each Cu atom in our tests against measurement. So it makes the real CuCl, CuBr and CuI unstable, and halides with less Cu too stable.", "r²SCAN+rVV10 puts Cu's and Ag's filled d levels too high, so such a compound's gap is typically 1 to 2 eV too narrow, and can close.", "With spin–orbit coupling a gap in r²SCAN+rVV10 is usually too narrow, so it needn't be nearer the real one than the gap without."], "caution": "Some of these results are doubtful; see the notes after them.", "structure": {"cell": {"a": 4.212, "c": 6.958}, "sites": [["Cu", "2b", "1/3", "2/3", 0], ["I", "2b", "1/3", "2/3", 0.3711]], "relaxed_in": "r²SCAN+rVV10", "starting_structure": "a calculated one from the Materials Project"}, "values": {"net_doping_per_cm3": [1e+18, 1e+19, 1e+20, 1e+21], "seebeck_coefficient_microvolt_per_K": {"300 K": [-278, -110, -29, null], "600 K": [-368, -182, -58, null], "900 K": [-424, -233, -88, null]}, "seebeck_coefficient_with_scattering_by_density_of_states_microvolt_per_K": {"300 K": [-228, -73, -11, null], "600 K": [-314, -133, -23, null], "900 K": [-366, -177, -37, null]}, "seebeck_coefficient_by_axis_microvolt_per_K": {"a": {"300 K": [-277, -109, -29, null], "600 K": [-368, -182, -57, null], "900 K": [-424, -233, -87, null]}, "c": {"300 K": [-278, -110, -30, null], "600 K": [-369, -183, -59, null], "900 K": [-425, -234, -88, null]}}, "conductivity_over_relaxation_time_1e18_per_ohm_m_s": {"300 K": [0.15, 1.4, 11, null], "600 K": [0.14, 1.3, 11, null], "900 K": [0.13, 1.3, 10, null]}, "conductivity_over_relaxation_time_by_axis_1e18_per_ohm_m_s": {"a": {"300 K": [0.14, 1.3, 10, null], "600 K": [0.13, 1.2, 10, null], "900 K": [0.12, 1.2, 9.7, null]}, "c": {"300 K": [0.17, 1.6, 13, null], "600 K": [0.16, 1.5, 12, null], "900 K": [0.15, 1.4, 12, null]}}, "undoped_seebeck_coefficient_microvolt_per_K": {"900 K": -620}, "undoped_seebeck_coefficient_with_scattering_by_density_of_states_microvolt_per_K": {"900 K": -919}, "undoped_seebeck_coefficient_by_axis_microvolt_per_K": {"a": {"900 K": -594}, "c": {"900 K": -663}}, "undoped_conductivity_over_relaxation_time_1e18_per_ohm_m_s": {"900 K": 0.00018}, "undoped_conductivity_over_relaxation_time_by_axis_1e18_per_ohm_m_s": {"a": {"900 K": 0.00017}, "c": {"900 K": 0.00019}}, "undoped_carriers_of_each_sign_per_cm3": {"900 K": 1100000000000000.0}, "fermi_level_above_the_conduction_band_bottom_eV": {"300 K": [-0.01, 0.08, 0.36, null], "600 K": [-0.09, 0.06, 0.35, null], "900 K": [-0.19, 0.01, 0.34, null]}, "conductivity_mass_in_electron_masses": {"300 K": [0.19, 0.2, 0.26, null], "600 K": [0.2, 0.21, 0.26, null], "900 K": [0.22, 0.22, 0.27, null]}, "seebeck_mass_in_electron_masses": {"300 K": [0.18, 0.19, 0.21, null], "600 K": [0.19, 0.19, 0.21, null], "900 K": [0.19, 0.2, 0.22, null]}, "highest_power_factor_over_relaxation_time_1e10_W_per_m_K2_s": {"300 K": 1.7, "600 K": 4.7, "900 K": 8.5}, "doping_at_that_power_factor_per_cm3": {"300 K": 7e+18, "600 K": 2e+19, "900 K": 4e+19}, "seebeck_coefficient_at_that_power_factor_microvolt_per_K": {"300 K": -136, "600 K": -135, "900 K": -133}, "gap_of_these_bands_eV": 1.63}, "ground_state": {"method": "r²SCAN+rVV10", "program": "dft", "energy_above_hull_meV_per_atom": 28, "magnetic_order": "none"}, "notes_on_the_results": {"notes": ["The bands have a gap of 1.63 eV, against a gap of 1.78 eV without spin–orbit coupling.", "Within 0.3 eV of their bottom, the conduction bands have minima at Γ (one valley).", "The undoped values hang on the gap, and the coefficient above all on the assumption that electrons and holes have the same relaxation time. At 900 K they hold only for a perfect crystal, since a real one's defects can outnumber so few carriers. At 900 K the coefficient can be tens of μV/K off, since the sums count no state over 18 kT from the Fermi level. At 300 and 600 K the gap is too wide for the sums to give them.", "A null Seebeck coefficient at one doping is where the Fermi level would lie over 0.5 eV beyond the gap, which wasn't calculated.", "The remaining notes are on the crystal's structure and ground state.", "Another structure of this formula, one from the Materials Project in space group P3m1, lies 14 meV per atom below the crystal."]}, "run_times": {"this_property": ["r²SCAN single point, 2 runs (4 atoms): 5 s (144 k-points) and 8 s (486 k-points) on 4 vCPUs (AMD EPYC).", "r²SCAN single point with band energies, 2 runs (4 atoms, 144 k-points): 7 s (bands at 3 k-points) and 10 s (bands at 64 k-points) on 4 vCPUs (AMD EPYC).", "r²SCAN+SOC single point with band energies, 3 runs (4 atoms, 144 k-points): from 27 s (bands at 13 k-points) to 31 s (bands at 37 k-points) on 4 vCPUs (Intel Xeon), summing to 86 s.", "BoltzTraP2, band interpolation and Boltzmann transport (4 atoms, 14 bands, 74 irreducible k-points): 6 s on 4 vCPUs (AMD EPYC).", "BoltzTraP2, band interpolation and search for valleys (4 atoms, 14 bands, 74 irreducible k-points): 4 s on 4 vCPUs (AMD EPYC).", "Together these used 8.4 vCPU-minutes."]}}